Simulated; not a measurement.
{"formula": "TaAl3", "space_group": "I4/mmm", "property": "electric field gradients and quadrupole couplings", "method": {"name": "r²SCAN", "program": "dft", "known_error": "In our tests on 74 crystals, 83 quadrupole couplings of various elements lay typically 10% from the measured ones, and within 25% four times in five, though small ones can be far off."}, "notes": ["The gradients are for atoms at rest. Vzz is the tensor's principal value of largest size. A coupling is the size of eQVzz/h, for the isotope's tabulated quadrupole moment Q (Stone, IAEA, INDC(NDS)-0833, 2021). A site's number counts its element's sites in the structure's order.", "Spin–orbit coupling is left out, which can move the gradients at and beside Ta. In our tests it moved some heavy elements' by next to nothing, and Bi's in Bi₂Se₃ by over half.", "The remaining notes are on the crystal's structure and ground state.", "A crystal with this formula and space group has been made, but this one began from another, predicted structure, and needn't have the same arrangement of atoms."], "caution": "Some of these results are doubtful; see the notes after them.", "structure": {"cell": {"a": 3.877, "c": 16.673}, "sites": [["Ta", "4e", 0, 0, 0.1236], ["Al", "4c", 0, 0.5, 0], ["Al", "4d", 0, 0.5, 0.25], ["Al", "4e", 0, 0, 0.3776]], "relaxed_in": "r²SCAN", "starting_structure": "a calculated one from the Alexandria database"}, "values": {"sites": {"Ta": {"Vzz_1e21_V_per_m2": -10.8, "asymmetry": 0.0, "isotope": "181Ta", "quadrupole_coupling_size_MHz": 828, "highest_NQR_line_MHz": 177}, "Al1": {"Vzz_1e21_V_per_m2": 1.59, "asymmetry": 0.35, "Vzz_axis": "at right angles to c", "isotope": "27Al", "quadrupole_coupling_size_MHz": 5.64, "highest_NQR_line_MHz": 1.65}, "Al2": {"Vzz_1e21_V_per_m2": -0.96, "asymmetry": 0.0, "Vzz_axis": "along c", "isotope": "27Al", "quadrupole_coupling_size_MHz": 3.41, "highest_NQR_line_MHz": 1.02}, "Al3": {"Vzz_1e21_V_per_m2": 3.31, "asymmetry": 0.0, "Vzz_axis": "along c", "isotope": "27Al", "quadrupole_coupling_size_MHz": 11.7, "highest_NQR_line_MHz": 3.52}}}, "ground_state": {"method": "r²SCAN", "program": "dft", "energy_above_hull_meV_per_atom": 89, "magnetic_order": "none"}, "notes_on_the_results": {"notes": ["By Löwdin's projections, Al1's p orbital along the axis of Vzz holds 0.68 electrons, and the two across it 0.77 each on average; Al2's p orbital along the axis of Vzz holds 0.79 electrons, and the two across it 0.71 each on average; Al3's p orbital along the axis of Vzz holds 0.58 electrons, and the two across it 0.76 each on average. These counts move charge from anions to cations, so they compare only between sites with like neighbours, and to about 0.03 electron. In our tests an imbalance of under 0.2 electron followed the gradient poorly.", "At Ta, a coarser mesh of k-points may change the gradient by up to a quarter, or by 0.04 × 10²¹ V/m² where it is small.", "The remaining notes are on the crystal's structure and ground state.", "The crystal lies 89 meV per atom above another structure of this formula, a measured one (COD 4312726) in space group I4/mmm too but with its atoms arranged differently."]}, "run_times": {"this_property": ["r²SCAN single point with electric field gradients (8 atoms, 3,087 k-points): 8 s on 16 vCPUs (Intel Xeon).", "r²SCAN single point with electric field gradients (8 atoms, 1,600 k-points): 15 s on 4 vCPUs (Intel Xeon).", "r²SCAN single point (8 atoms, 675 k-points): 12 s on 4 vCPUs (Intel Xeon).", "Together these used 3.9 vCPU-minutes."]}}